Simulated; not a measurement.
{"formula": "NbSbO4", "space_group": "Pnna", "property": "elastic stiffness", "method": {"name": "r²SCAN, from the stresses under strains of about 1% with the atoms relaxed, at 0 K", "program": "dft", "known_error": "In our tests of r²SCAN on semiconductors and insulators without moments, the bulk modulus was typically 6% from the measured one (167 crystals), and the shear modulus 4%, mostly too high (57)."}, "notes": ["The constants are the independent ones, in Voigt's notation, with x along a and y in the plane of a and b.", "The first three moduli are a polycrystal's, as Hill's means of Reuss's and Voigt's bounds, and they give the sound speeds and the Debye temperature. The hydrostatic bulk modulus is a single crystal's, in the limit of zero pressure. The minimum conductivity is Cahill's estimate of what vibrations alone would carry in the same solid fully disordered, at high temperature, and isn't the crystal's.", "An elastically stable crystal can still have unstable vibrations.", "The values leave out spin–orbit coupling.", "The remaining notes are on the crystal's structure and ground state.", "The gap in r²SCAN is typically 20 to 30% too narrow, by our tests."], "caution": "Some of these results are doubtful; see the notes after them.", "structure": {"cell": {"a": 5.585, "b": 11.889, "c": 4.994}, "sites": [["Nb", "4d", 0.1358, 0.25, 0.25], ["Sb", "4c", 0.25, 0, 0.6929], ["O", "8e", 0.0792, 0.0949, 0.4175], ["O", "8e", 0.1537, 0.6991, 0.5078]], "relaxed_in": "r²SCAN", "starting_structure": "a calculated one from the Materials Project"}, "values": {"bulk_modulus_GPa": 85.9, "shear_modulus_GPa": 33.3, "young_modulus_GPa": 88.6, "poisson_ratio": 0.33, "elastically_stable": true, "elastic_constants_GPa": {"C11": 193, "C12": 34.2, "C13": 49.7, "C22": 194, "C23": 46.9, "C33": 131, "C44": 50.5, "C55": 11.5, "C66": 16.8}, "density_g_per_cm3": 5.58, "hydrostatic_bulk_modulus_GPa": 85.0, "bulk_modulus_bounds_GPa": [85.0, 86.7], "shear_modulus_bounds_GPa": [25.1, 41.6], "universal_anisotropy_index": 3.3, "bulk_over_shear_modulus": 2.57, "young_moduli_along_x_y_z_GPa": [173, 176, 111], "linear_compressibilities_along_x_y_z_per_TPa": [3.25, 3.32, 5.2], "longitudinal_sound_speed_km_per_s": 4.83, "transverse_sound_speed_km_per_s": 2.44, "mean_sound_speed_km_per_s": 2.74, "debye_temperature_K": 340, "minimum_lattice_thermal_conductivity_W_per_m_K": 0.94}, "measured": ["Measured on SbNbO4 (stibiocolumbite, Pna21): density 5.68 g/cm³.", "Measured on SbNbO4 (stibiocolumbite, Pna21): density 5.68 g/cm³ (calculated from unit cell, X-ray)."], "ground_state": {"method": "r²SCAN", "program": "dft", "energy_above_hull_meV_per_atom": 0, "magnetic_order": "none"}, "notes_on_the_results": {"notes": ["The crystal is so anisotropic that its polycrystal's shear modulus, and what follows from that, is only a rough guide."]}, "run_times": {"this_property": ["r²SCAN relaxation in a fixed cell for the elastic constants, 7 runs (24 atoms, 60 k-points): from 10 s (2 steps) to 45 s (8 steps) on 16 vCPUs (AMD EPYC), summing to 3.1 min."]}}